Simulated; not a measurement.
{"formula": "CsPuGeS3", "space_group": "P2_1/m", "property": "band gap", "method": {"name": "HSE06, without phonons or spin–orbit coupling", "program": "dft", "known_error": "We have no test on such magnets, and in our tests on four magnetic dioxides of actinides HSE06 missed the measured gap by 0.3 eV on average."}, "notes": ["The least direct gap is taken within one spin.", "HSE06 with spin–orbit coupling isn't set up here for magnets.", "Spin–orbit coupling, which is left out, splits a partly filled f shell, and may change this gap markedly.", "Coordinates of k are in the reciprocal axes of the conventional cell.", "The remaining notes are on the crystal's structure and ground state.", "A partly filled 5f shell has several states in r²SCAN, and a calculation can end in one that is up to 0.1 eV per atom above the lowest, with another gap and another ranking of the magnetic orders.", "r²SCAN puts the filled 5f levels of plutonium too high and the empty ones too low, so the real gap may be much wider than r²SCAN's.", "The ground state's two gaps alone don't show whether spin–orbit coupling has inverted the bands.", "r²SCAN+rVV10 can choose the wrong magnetic order, or give one to a crystal that really has none."], "caution": "The crystal's structure or ground state is in some doubt; see the notes after the results.", "structure": {"cell": {"a": 8.769, "b": 3.948, "c": 11.202, "beta": 109.9}, "sites": [["Cs", "2e", 0.2447, 0.25, 0.2853], ["Pu", "2e", 0.6437, 0.25, 0.1558], ["Ge", "2e", 0.1287, 0.25, 0.5617], ["S", "2e", 0.1119, 0.25, 0.7621], ["S", "2e", 0.5896, 0.25, 0.898], ["S", "2e", 0.6844, 0.25, 0.4173]], "relaxed_in": "r²SCAN+rVV10", "starting_structure": "a calculated one from the Alexandria database"}, "values": {"band_gap_eV": 1.39, "gap_type": "between opposite spins", "valence_top_at": "zone-boundary point k = (0.5, 0, −0.5)", "conduction_bottom_at": "Γ", "least_direct_gap_eV": 1.46, "least_direct_gap_at": "Γ", "band_gap_with_spin_orbit_eV": null}, "ground_state": {"method": "r²SCAN+rVV10", "program": "dft", "energy_above_hull_meV_per_atom": 82, "band_gap_eV": 0.54, "band_gap_with_spin_orbit_eV": 0.31, "magnetic_order": "ferromagnetic", "kind_of_order_is_decided_in_this_method": false}, "notes_on_the_results": {"notes": ["The valence top is in the majority spin, and the conduction bottom in the other.", "The remaining notes are on the crystal's structure and ground state.", "The ground state's moments on plutonium are the spins alone, without the orbital moments that spin–orbit coupling brings. The real moments on plutonium, and their order, may be quite different, or they may vanish.", "The magnetic order is undecided, since the lowest states are too close to rank with confidence.", "The gap depends on the order: in r²SCAN+rVV10 and on the same k-points, another state, with opposed spins and no net moment, has a gap that is 0.05 eV wider.", "A run with spin–orbit coupling can settle in several states, so it was started both afresh and from the saved density of a run without the coupling. The start from the density gives the values with the coupling, since it ended 26 meV per Pu atom below the fresh start, which had a gap of 0.23 eV. These starts can't rule out a still lower state. Each run that read the density was on the DFT code, and its time includes a repeat of the run that saved it."]}, "run_times": {"this_property": ["HSE06 single point with band energies, 2 runs (12 atoms, 18 k-points, bands at 9 k-points, spin-polarised): 5.6 to 13 min each on 16 vCPUs (Intel Xeon).", "PBEsol+U single point, 3 runs (12 atoms, 8 k-points, spin-polarised): 23 s to 1.7 min each on 4 vCPUs (Intel Xeon), summing to 3.0 min.", "PBEsol+U search for the lowest filling of the orbitals (12 atoms, 8 k-points, spin-polarised, light settings): 3.0 min on 4 vCPUs (Intel Xeon).", "Together these used 5.4 vCPU-hours."]}}